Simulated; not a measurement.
{"formula": "Mg3TeO6", "space_group": "R3", "property": "electronic permittivity and Born charges", "method": {"name": "HSE06 perturbation theory, with the ions held, on the structure from r²SCAN", "program": "dft", "known_error": "In our tests of HSE06 on 19 crystals without moments, the electronic permittivity was typically 2% from the measured one, and at worst 35% too low."}, "notes": ["The indices and the reflectance, at normal incidence, hold well below the gap and above the vibrations, and the polarisability is by Clausius and Mossotti's relation. A single permittivity is a mean over directions, and the single index and the reflectance follow from the mean electronic permittivity. The principal indices are listed lowest first, and the birefringence is their spread.", "Tensors have x along a and y in the plane of a and b, and a Born tensor is that of the atom at its site's listed position, with a row for each direction of the field. An element's sites are numbered in the structure's order.", "The structure's stability wasn't tested in HSE06.", "The values leave out spin–orbit coupling.", "The remaining notes are on the crystal's structure and ground state.", "The gap in r²SCAN is typically 20 to 30% too narrow, by our tests."], "caution": "The crystal's structure or ground state is in some doubt; see the notes after the results.", "structure": {"cell": {"a": 5.146, "c": 13.839}, "sites": [["Mg", "3a", 0, 0, 0], ["Mg", "3a", 0, 0, 0.2104], ["Mg", "3a", 0, 0, 0.4938], ["Te", "3a", 0, 0, 0.6991], ["O", "9b", 0.0352, 0.6983, 0.7698], ["O", "9b", 0.0451, 0.372, 0.2761]], "relaxed_in": "r²SCAN", "starting_structure": "a calculated one from the Open Quantum Materials Database"}, "values": {"electronic_permittivity": 3.15, "refractive_index": 1.78, "principal_refractive_indices": [1.769, 1.779, 1.779], "birefringence": 0.01, "reflectance_below_the_gap": 0.078, "electronic_polarisability_Å3_per_formula_unit": 10.6, "electronic_permittivity_tensor": [[3.17, 0, 0], [0, 3.17, 0], [0, 0, 3.13]], "born_charges_e": [{"site": "Mg1", "mean": 2.0, "tensor": [[2.21, 0, 0], [0, 2.21, 0], [0, 0, 1.58]]}, {"site": "Mg2", "mean": 2.33, "tensor": [[2.27, 0.32, 0], [-0.32, 2.27, 0], [0, 0, 2.45]]}, {"site": "Mg3", "mean": 2.14, "tensor": [[2.0, -0.2, 0], [0.2, 2.0, 0], [0, 0, 2.4]]}, {"site": "Te", "mean": 4.71, "tensor": [[4.78, -0.1, 0], [0.1, 4.78, 0], [0, 0, 4.59]]}, {"site": "O1", "mean": -1.89, "tensor": [[-1.9, 0.23, -0.22], [0.23, -1.96, 0.37], [-0.22, 0.47, -1.82]]}, {"site": "O2", "mean": -1.83, "tensor": [[-1.7, -0.23, -0.03], [-0.22, -1.95, -0.36], [0.02, -0.36, -1.85]]}]}, "ground_state": {"method": "r²SCAN", "program": "dft", "energy_above_hull_meV_per_atom": 10, "magnetic_order": "none"}, "notes_on_the_results": {"notes": ["The remaining notes are on the crystal's structure and ground state.", "The crystal lies 10 meV per atom above another structure of this formula, one from the Materials Project in space group R-3."]}, "run_times": {"this_property": ["HSE06 single point (10 atoms, 3×3×3 k-mesh): 12 s on 16 vCPUs (Intel Xeon).", "HSE06 DFPT permittivity and Born charges with their ground state (10 atoms, 3×3×3 k-mesh, further k-points of its own for the field's response): 30 s on 16 vCPUs (Intel Xeon).", "Together these used 11 vCPU-minutes."]}}